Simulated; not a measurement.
{"formula": "Li4ZrIrO6", "space_group": "C2", "property": "effective masses", "method": {"name": "r²SCAN without spin–orbit coupling or phonons, as the bare bands' conductivity masses, averaged over each edge's carriers at 300 K", "program": "The DFT code and BoltzTraP2 26.3.1"}, "notes": ["A carrier's mass is the harmonic mean over directions.", "The distance to the next band is the least at one k-point, among the states within 0.1 eV of the edge.", "The masses are averaged over magnetic domains.", "Spin–orbit coupling on its heavy atoms can change the masses markedly.", "The moments are held in their order, which a real crystal may have lost at 300 K. Another order, even of nearly the same energy, can halve or double a heavy mass.", "The remaining notes are on the crystal's structure and ground state.", "The magnetic orders were compared without spin–orbit coupling, which is strong on Ir, and can change which is lowest.", "r²SCAN can choose the wrong magnetic order, or give one to a crystal that really has none."], "caution": "Some of these results are doubtful; see the notes after them.", "structure": {"cell": {"a": 5.198, "b": 8.916, "c": 5.207, "beta": 108.63}, "sites": [["Li", "2a", 0, 0, 0], ["Li", "2a", 0, 0.311, 0], ["Li", "2a", 0, 0.6787, 0], ["Li", "2b", 0, 0.1583, 0.5], ["Zr", "2b", 0, 0.4998, 0.5], ["Ir", "2b", 0, 0.8216, 0.5], ["O", "4c", 0.2444, 0.8259, 0.2697], ["O", "4c", 0.2429, 0.9813, 0.7363], ["O", "4c", 0.2429, 0.6624, 0.7517]], "relaxed_in": "r²SCAN", "starting_structure": "a calculated one from the Open Quantum Materials Database"}, "values": {"electron_mass_mₑ": 8.3, "electron_masses_by_direction_mₑ": {"at 4° from [101]": 5.7, "along b": 7.0, "at 4° from [10−1]": 22}, "electron_density_of_states_mass_mₑ": 6.9, "effective_density_of_conduction_states_at_300_K_per_cm3": 4.6e+20, "distance_to_the_next_conduction_band_of_its_spin_eV": 2.54, "hole_mass_mₑ": 5.2, "hole_masses_by_direction_mₑ": {"at 20° from c": 3.3, "at 20° from the normal to the bc plane": 5.2, "along b": 12}, "hole_density_of_states_mass_mₑ": 4.8, "effective_density_of_valence_states_at_300_K_per_cm3": 2.6e+20, "distance_to_the_next_valence_band_of_its_spin_eV": 0.24}, "ground_state": {"method": "r²SCAN", "program": "dft", "energy_above_hull_meV_per_atom": 39, "magnetic_order": "antiferromagnetic"}, "notes_on_the_results": {"notes": ["The gap of these bands, 0.20 eV, is well under HSE06's, 1.50, but HSE06 can overstate the gaps of such compounds, so either may be the nearer.", "The real crystal may be a metal, without these band edges.", "The magnetic cell is twice as large as the crystal's primitive cell. That folds the bands, so the next band can be the same one, brought from another wavevector.", "The remaining notes are on the crystal's structure and ground state.", "Without a U, the gap in r²SCAN of a compound with moments on an open d shell can be several times too narrow."], "on_the_method": {"known_error": "We have no test on magnets or on bands as narrow as its electrons' and holes', whose masses depend strongly on the functional, and whose real carriers often hop as small polarons."}}, "run_times": {"this_property": ["r²SCAN single point with band energies, 4 runs (24 atoms, 450 k-points, spin-polarised): from 78 s to 2.7 min (both of those: bands at 320 k-points) on 16 vCPUs, summing to 7.5 min.", "BoltzTraP2, band interpolation and Boltzmann transport (24 atoms, 8 bands, 386 irreducible k-points): 10 s on 4 vCPUs (Intel Xeon).", "Together these used 2.0 vCPU-hours."]}}